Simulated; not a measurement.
{"formula": "CaIrAuGa2", "space_group": "P4/nmm", "property": "relaxed structure and formation energy", "method": {"name": "r²SCAN", "program": "dft", "known_error": "On alloys and other crystals with few anions or none in our tests, it missed measured formation enthalpies by 0.05 eV per atom and volumes by 1.5% on average. Its competing phases and elements may have used any of our builds. Put on one zero, their energies agreed within 0.13 meV per atom in nine of ten, but about one magnetic run in fifty ended in another state."}, "notes": ["A learned potential took the relaxation's first steps, and DFT finished it. No distortion of lower symmetry was looked for, except any that an order of spins or orbitals brings, so the crystal may be unstable against one.", "The values with spin–orbit coupling rest on a further run, with no atom moved. All the others leave it out.", "The hull is built from a list of measured and predicted phases of these elements, in the same method. Most of those were relaxed by a learned potential and then loosely by DFT, which in a few left the potential's cell as it was.", "In our tests the cohesive energies of 22 transition metals missed by 0.4 eV per atom on average, and a compound carries its elements' errors in proportion.", "The states at the Fermi level are averaged over about 0.1 eV.", "A label such as Ga1 counts that element's sites, in the structure's order.", "The formation energy is relative to fcc Ca, fcc Ir, fcc Au and α-Ga.", "Our list of phases has no other structure of this formula, so none was compared."], "values": {"formation_energy_eV_per_atom": -0.626, "energy_above_hull_meV_per_atom": 44, "cohesive_energy_eV_per_atom": 4.29, "band_gap_eV": 0.0, "states_at_fermi_level_per_eV_per_atom": 0.44, "unenhanced_sommerfeld_coefficient_mJ_per_K2_per_mol_of_atoms": 1.05, "density_g_per_cm3": 9.79, "volume_Å3_per_atom": 19.29, "magnetic_order": "none", "formation_energy_with_spin_orbit_eV_per_atom": -0.619, "band_gap_with_spin_orbit_eV": 0.0, "states_at_fermi_level_with_spin_orbit_per_eV_per_atom": 0.44, "dimensions_of_bonding": 3, "is_polar": false, "nearest_neighbours_Å": {"Ir–Ga": 2.41, "Au–Ga": 2.6, "Ca–Ga": 3.28}, "neighbours": {"Ca": "8 Ga (4 at 3.28 and 4 at 3.30 Å), 4 Ir at 3.31 Å and 4 Au at 3.41 Å", "Ir": "5 Ga (1 at 2.41 and 4 at 2.51 Å) and 4 Ca at 3.31 Å", "Au": "4 Ga at 2.60 Å, 4 Au at 3.08 Å and 4 Ca at 3.41 Å [distorted cuboctahedron]", "Ga1": "4 Ir at 2.51 Å, 4 Ga at 3.08 Å and 4 Ca at 3.28 Å", "Ga2": "1 Ir at 2.41 Å, 4 Au at 2.60 Å and 4 Ca at 3.30 Å"}, "shortest_distances_of_other_pairs_Å": {"Ir–Ir": 3.97}, "lowest_mixture_of_other_formulas": [{"formula": "Ir3Ga5", "space_group": "P-4n2", "share_of_atoms": 0.348, "formation_energy_eV_per_atom": -0.517, "structure_is_from": "the Materials Project"}, {"formula": "CaAuGa", "space_group": "Imm2", "share_of_atoms": 0.339, "formation_energy_eV_per_atom": -0.776, "structure_is_by_analogy": true}, {"formula": "CaIr2Ga2", "space_group": "P4/nmm", "share_of_atoms": 0.174, "formation_energy_eV_per_atom": -0.661, "structure_is_from": "OQMD"}, {"formula": "Ca3Au5", "space_group": "P-62m", "share_of_atoms": 0.139, "formation_energy_eV_per_atom": -0.8, "structure_is_from": "Alexandria"}], "energy_above_that_mixture_meV_per_atom": 44}, "structure": {"origin_choice": 2, "cell": {"a": 4.354, "c": 10.176}, "sites": [["Ca", "2c", 0.25, 0.25, 0.2584], ["Ir", "2c", 0.25, 0.25, 0.6233], ["Au", "2a", 0.75, 0.25, 0], ["Ga", "2b", 0.75, 0.25, 0.5], ["Ga", "2c", 0.25, 0.25, 0.8597]], "relaxed_in": "r²SCAN", "before_relaxation": {"source": "a calculated one from the Open Quantum Materials Database", "space_group": "P4/nmm", "origin_choice": 2, "cell": {"a": 4.381, "c": 10.327}, "sites": [["Ca", "2c", 0.25, 0.25, 0.2603], ["Ir", "2c", 0.25, 0.25, 0.624], ["Au", "2a", 0.75, 0.25, 0], ["Ga", "2b", 0.75, 0.25, 0.5], ["Ga", "2c", 0.25, 0.25, 0.8589]]}}, "notes_on_the_results": {"notes": ["The CaAuGa in the mixture lies 7 meV per atom below a measured form, which is in space group Pnma (COD 1510615).", "No lower state came from starting with parallel or opposed spins."]}, "run_times": {"relaxation_and_ground_state": ["The learned potential PET-MAD, first guess at the structure, which DFT may not use (10 atoms): 11 s on 4 vCPUs (AMD EPYC).", "r²SCAN single point, 8 runs (10 atoms): from 7 s (192 k-points, light settings) to 33 s (192 k-points, spin-polarised, light settings) on 4 vCPUs, summing to 1.9 min.", "r²SCAN single point, 4 runs (20 atoms, spin-polarised, light settings): from 21 s (98 k-points) to 47 s (96 k-points) on 16 vCPUs (Intel Xeon), summing to 2.1 min.", "r²SCAN relaxation (10 atoms, 196 k-points, 5 steps): 15 s on 4 vCPUs (AMD EPYC).", "r²SCAN relaxation (10 atoms, 486 k-points, 6 steps): 11 s on 16 vCPUs (AMD EPYC).", "r²SCAN single point with band energies (10 atoms, 256 k-points, bands at 126 k-points): 6 s on 16 vCPUs (AMD EPYC).", "r²SCAN single point with density of states (10 atoms, 147 k-points, 1,176-point k-mesh for the density of states): 6 s on 16 vCPUs (AMD EPYC).", "r²SCAN+SOC single point with density of states (10 atoms, 147 k-points, 1,176-point k-mesh for the density of states): 77 s on 16 vCPUs (Intel Xeon).", "Together these used 69 vCPU-minutes."]}}